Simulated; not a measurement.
{"formula": "K3AuCl6", "space_group": "P2_1/c", "property": "Mössbauer parameters", "of": {"nucleus": "197Au"}, "method": {"name": "r²SCAN+rVV10", "program": "dft", "known_error": "Those of linear gold(I) were 11 to 38% too small, and those of square-planar gold(III) up to 1.9 mm/s off, most of all where the measured one is near zero."}, "notes": ["Spin–orbit coupling is left out, which can move the gradients at and beside Au. In our tests it moved some heavy elements' by next to nothing, and Bi's in Bi₂Se₃ by over half.", "The remaining notes are on the crystal's structure and ground state.", "In our tests on compounds of Rh, Ir, Pd, Pt or Au with oxygen or a halogen, the gap in r²SCAN+rVV10 was typically 30 to 50% narrower than HSE06's, which may itself be too wide."], "caution": "The crystal's structure or ground state is in some doubt; see the notes after the results.", "values": {"sites": {"Au": {"isomer_shift_mm_per_s": null, "quadrupole_splitting_mm_per_s": -0.62, "Vzz_1e21_V_per_m2": -5.87, "asymmetry": 0.05, "Vzz_axis": "at 85° to its shortest bond (to Cl)"}}}, "structure": {"cell": {"a": 4.12, "b": 8.656, "c": 15.587, "beta": 95.37}, "sites": [["K", "2a", 0, 0, 0], ["K", "4e", 0.0247, 0.2366, 0.725], ["Au", "2d", 0.5, 0, 0.5], ["Cl", "4e", 0.1029, 0.0846, 0.3962], ["Cl", "4e", 0.4592, 0.5315, 0.6768], ["Cl", "4e", 0.4999, 0.739, 0.9341]], "relaxed_in": "r²SCAN+rVV10", "starting_structure": "a calculated one from the Alexandria database"}, "ground_state": {"method": "r²SCAN+rVV10", "program": "dft", "energy_above_hull_meV_per_atom": 32, "magnetic_order": "none"}, "notes_on_the_results": {"notes": ["The parameters are for atoms at rest. Velocities are for the γ ray of 77.3 keV. The splitting has the sign of eQVzz, for the ground level's tabulated quadrupole moment Q of +547 mb (Stone, IAEA, INDC(NDS)-0833, 2021).", "At Au the isomer shift comes out as −0.01 mm/s.", "By Löwdin's projections in the DFT code, Au's d orbitals hold 9.26 electrons, and dxy + dx²−y² − (dxz + dyz)/2 − dz² is −0.59, with z along the axis of Vzz. These counts move charge from anions to cations, so they compare only between sites with like neighbours, and to about 0.03 electron. A positive imbalance makes Vzz more positive, but uneven p orbitals, which aren't counted, often outweigh it.", "The isomer shift is against a source in Pt, from the density at the nucleus by a straight line that is fitted to the measured shifts of 12 sites. It misses those by nearly a fifth of their range, so the shift isn't given as a value.", "The remaining notes are on the crystal's structure and ground state.", "The crystal's relaxation moved far from the starting structure."]}, "run_times": {"this_property": ["r²SCAN+rVV10 single point with electric field gradients (20 atoms, 84 k-points): 74 s on 4 vCPUs (Intel Xeon).", "r²SCAN+rVV10 single point (20 atoms, 84 k-points): 23 s on 16 vCPUs (Intel Xeon).", "Together these used 11 vCPU-minutes."]}}